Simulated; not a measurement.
{"material": "Ti₃SiC₂ on AlGaN₂(0001)", "family": "contacts to nitride semiconductors", "design": {"semiconductor": "AlGaN2", "face": "(0001)", "contact": "Ti3SiC2"}, "name": "Ti₃SiC₂ on AlGaN₂(0001)", "semiconductor": "AlGaN2", "semiconductor_face": "(0001)", "contact": "Ti3SiC2", "contact_structure": "MAX phase", "contact_space_group": "P6_3/mmc", "spin": "none, so any magnetic order is left out", "terminating_element": null, "segregated_element": null, "method": "Periodic cells of alternating semiconductor and contact, each with two interfaces and its own orientation of the contact, which takes the strain. The learned potential PET-MAD chose each cell's endings and arrangement. Our DFT code then relaxed all but the semiconductor's middle in r²SCAN (PAW, 480 eV). A barrier joins r²SCAN's Fermi level to the bulk's HSE06 band edges through the electrostatic potential in that middle, with spin–orbit coupling in the valence edge. It is the named face's, and the interface energy is the mean of that face's and the opposite one's. The interface energy is against the bulk semiconductor and the strained contact, whose strain energy is the learned potential's, at the chemical potentials given, which are in the middle of any range that is left free, and against the pure element for any added atoms. That with no reservoir has each cell at the potentials that favour it least, of those that the two crystals allow with the difference between the two mixed elements held as given. A relaxation has settled once its forces are under 0.12 eV/Å and the next step promises under 0.03 eV, or once they are under 0.35 eV/Å and two steps have gained under 0.03 eV.", "check_against_measurements": {"summary": "This method failed its comparison with measurements on such contacts. Against published electron barriers of 13 contacts on GaN and AlN, it was 1.16 eV off (root mean square), though studies of n-type and p-type layers differ by more than that among themselves. Within one study, the difference between two contacts was 1.00 eV off, which is worse than the 0.42 eV of predicting none. AlGaN₂, BN, most compounds and interface energies are unchecked. That comparison came before the search was made to favour stoichiometric faces, and a rerun of most of its cases was still worse than predicting none. The calculated gaps of GaN and AlN are 3.15 and 5.61 eV, against a measured 3.43 (Liu et al., MRS Proceedings) and 6.02 (Physical Review B 82, 075208, 2010). So these values are this method's, and aren't known to be a real contact's.", "properties": {}}, "notes": ["across this face the ordered alloy is a stack of pure planes, and each face is tried with only three of its four endings, so which parent compound's layer the contact meets, and a surplus of up to a plane, needn't be a preference", "on this polar face the barrier is rough, as the potential's slope in the semiconductor's middle is followed in a straight line to the face", "every interface is clean and at 0 K; the search lets the outer 3 to 4 Å of each crystal mix, which for a reactive metal can take up most or all of the contact, as that may be only 11 Å thick", "the search is short and can miss the lowest arrangement, and the barriers have no image lowering or band bending", "the k-mesh is shifted to leave out the zone's centre, so states at a band's very edge aren't sampled; a negative barrier means that the Fermi level lies in the band, and its size is rough", "VASP supplied the band edges' small steps from the k-mesh to the true extrema, and the spin–orbit shift", "the two mixed elements' chemical potentials differ as the energies of formation of AlN and GaN do, or as nearly as the contact allows", "in choosing the cells, any more or less N than a stoichiometric face has was priced at whichever end of the semiconductor's range of chemical potentials favours it least", "AlGaN₂ is an ordered crystal, which stands for the alloy with equal parts", "the search could add or remove outer atoms, so the element that meets the contact needn't be the one that usually ends this face"], "caution": "Some of these results are doubtful; see the notes after them.", "electron_barrier_eV": 2.07, "hole_barrier_eV": 2.11, "hse06_band_gap_eV": 4.18, "interface_energy_J_per_m2": -1.27, "interface_energy_with_no_reservoir_J_per_m2": 0.95, "values_are": "means over the cells", "cells_without_a_result": 0, "barrier_standard_error_eV": 0.27, "barrier_standard_error_is": "from the 0.27 eV by which such a contact's cells usually scatter", "chemical_potentials_against_the_elements_eV": {"Al": -2.6, "Ga": -0.65, "N": -0.65, "Ti": -0.65, "Si": -1.95, "C": -0.97}, "cells": [{"contact_face": "(0001)", "contact_strains_percent": [2.5, 2.5], "area_angstrom2": 25.7, "formula": "C12Al12Ga12N26Si3Ti18", "electron_barrier_eV": 2.07, "hole_barrier_eV": 2.11, "interface_energy_J_per_m2": -1.27, "rough_electron_barrier_at_the_opposite_face_eV": 0.85, "k_mesh": [6, 6, 1], "largest_force_eV_per_angstrom": 0.072, "relaxation_settled": true, "thickest_mixed_layer_angstrom": 0.0, "contact_atoms": 33, "contact_atoms_over_3.6_angstrom_from_the_semiconductors": 19, "structure_from_the_learned_potential": {"lattice_angstrom": [[0.0, 5.448, 0.0], [-4.718, -2.724, 0.0], [-0.006, -1.81, 36.981]], "species": ["Ti", "Ti", "Ti", "C", "C", "C", "Ti", "Ti", "Ti", "N", "N", "N", "Ga", "Ga", "Ga", "N", "N", "N", "Al", "Al", "Al", "N", "N", "N", "Ga", "Ga", "Ga", "N", "N", "N", "Al", "Al", "Al", "N", "N", "N", "Ga", "Ga", "Ga", "N", "N", "N", "Al", "Al", "Al", "N", "N", "N", "Ga", "Ga", "Ga", "Al", "N", "N", "N", "Al", "Al", "N", "N", "Ti", "Ti", "Ti", "C", "C", "C", "Ti", "Ti", "Ti", "C", "C", "C", "Ti", "Ti", "Ti", "Si", "Si", "Si", "Ti", "Ti", "Ti", "C", "C", "C"], "cartesian_positions_angstrom": [[0.002, 1.805, -14.834], [-3.144, 1.805, -14.834], [-1.571, 4.529, -14.834], [-3.143, 3.62, -13.485], [0.002, 3.62, -13.485], [-1.571, 0.896, -13.485], [-1.571, 2.713, -12.514], [0.002, 5.437, -12.514], [-3.143, -0.011, -12.514], [-1.573, 2.723, -10.521], [0.0, 5.447, -10.521], [-3.145, -0.001, -10.521], [-0.0, 1.815, -9.839], [-1.573, 4.539, -9.839], [-3.146, 1.815, -9.839], [0.0, 1.815, -7.909], [-1.573, 4.54, -7.909], [-3.145, 1.816, -7.909], [-1.573, 2.724, -7.309], [-0.0, 5.448, -7.309], [-3.146, -0.0, -7.309], [-3.147, 0.001, -5.435], [-0.001, 0.001, -5.435], [-1.574, 2.725, -5.435], [-4.719, -0.907, -4.752], [-1.574, 4.541, -4.752], [-3.146, 1.817, -4.752], [-4.718, -0.908, -2.798], [-1.573, 4.54, -2.798], [-3.145, 1.816, -2.798], [-3.145, 0.0, -2.226], [0.0, 0.0, -2.226], [-1.573, 2.724, -2.226], [-3.145, 0.0, -0.334], [0.0, 0.0, -0.334], [-1.573, 2.724, -0.334], [-4.718, -0.908, 0.334], [-1.573, 4.54, 0.334], [-3.145, 1.816, 0.334], [-4.718, -0.908, 2.3], [-1.573, 4.54, 2.3], [-3.145, 1.816, 2.3], [-3.145, 0.0, 2.872], [0.0, 0.0, 2.872], [-1.573, 2.724, 2.872], [-3.146, 0.0, 4.766], [-0.001, 0.001, 4.766], [-1.574, 2.725, 4.845], [-4.682, -0.928, 5.409], [-1.573, 4.584, 5.409], [-3.184, 1.795, 5.408], [-1.574, 2.724, 7.527], [-1.574, -0.888, 7.407], [-4.701, -0.919, 7.408], [-3.163, 1.805, 7.407], [-0.001, -0.0, 8.063], [-3.147, -0.0, 8.063], [0.0, 0.001, 9.905], [-3.146, -0.001, 9.905], [-4.51, 1.029, 11.04], [-3.354, -1.695, 11.041], [-1.573, 0.667, 11.04], [-1.574, 4.504, 12.188], [-0.031, 1.832, 12.188], [-3.116, 1.832, 12.189], [-1.573, 2.725, 13.399], [-0.002, -0.001, 13.501], [-3.146, -0.0, 13.501], [-3.149, 3.632, 14.743], [0.003, 3.632, 14.743], [-1.574, 0.901, 14.744], [-1.573, -0.918, 15.831], [-3.138, 1.82, 15.83], [-0.008, 1.82, 15.83], [-3.151, -0.004, 17.823], [-0.004, -0.004, 17.823], [-1.577, 2.718, 17.824], [-1.577, -0.91, 19.814], [-3.15, 1.813, 19.815], [-0.004, 1.813, 19.815], [-3.15, -1.82, 20.907], [-0.004, 3.628, 20.907], [-1.577, 0.904, 20.907]]}, "structure_relaxed_in_r2scan": {"lattice_angstrom": [[0.0, 5.448, 0.0], [-4.718, -2.724, 0.0], [0.003, -1.817, 36.874]], "species": ["Ti", "Ti", "Ti", "C", "C", "C", "Ti", "Ti", "Ti", "N", "N", "N", "Ga", "Ga", "Ga", "N", "N", "N", "Al", "Al", "Al", "N", "N", "N", "Ga", "Ga", "Ga", "N", "N", "N", "Al", "Al", "Al", "N", "N", "N", "Ga", "Ga", "Ga", "N", "N", "N", "Al", "Al", "Al", "N", "N", "N", "Ga", "Ga", "Ga", "Al", "N", "N", "N", "Al", "Al", "N", "N", "Ti", "Ti", "Ti", "C", "C", "C", "Ti", "Ti", "Ti", "C", "C", "C", "Ti", "Ti", "Ti", "Si", "Si", "Si", "Ti", "Ti", "Ti", "C", "C", "C"], "cartesian_positions_angstrom": [[-0.002, 1.815, -14.839], [-3.147, 1.815, -14.839], [-1.574, 4.539, -14.84], [-3.148, 3.631, -13.503], [-0.002, 3.631, -13.502], [-1.575, 0.908, -13.503], [-1.574, 2.723, -12.533], [-0.002, 5.447, -12.532], [-3.147, -0.001, -12.532], [-1.572, 2.723, -10.502], [0.001, 5.447, -10.502], [-3.145, -0.001, -10.502], [0.001, 1.815, -9.851], [-1.572, 4.539, -9.851], [-3.145, 1.815, -9.851], [0.0, 1.815, -7.891], [-1.573, 4.54, -7.891], [-3.145, 1.816, -7.891], [-1.572, 2.724, -7.312], [-0.0, 5.447, -7.312], [-3.145, 0.0, -7.312], [-3.145, -0.0, -5.423], [0.0, -0.0, -5.423], [-1.573, 2.724, -5.423], [-4.718, -0.908, -4.755], [-1.573, 4.54, -4.755], [-3.145, 1.816, -4.755], [-4.718, -0.908, -2.798], [-1.573, 4.54, -2.798], [-3.145, 1.816, -2.798], [-3.145, 0.0, -2.226], [0.0, 0.0, -2.226], [-1.573, 2.724, -2.226], [-3.145, 0.0, -0.334], [0.0, 0.0, -0.334], [-1.573, 2.724, -0.334], [-4.718, -0.908, 0.334], [-1.573, 4.54, 0.334], [-3.145, 1.816, 0.334], [-4.718, -0.908, 2.3], [-1.573, 4.54, 2.3], [-3.145, 1.816, 2.3], [-3.145, 0.0, 2.872], [0.0, 0.0, 2.872], [-1.573, 2.724, 2.872], [-3.145, 0.0, 4.759], [0.0, 0.0, 4.759], [-1.573, 2.724, 4.763], [-4.717, -0.908, 5.431], [-1.573, 4.541, 5.431], [-3.146, 1.816, 5.431], [-1.573, 2.725, 7.946], [-1.573, -0.91, 7.386], [-4.722, -0.907, 7.386], [-3.142, 1.817, 7.386], [0.0, -0.0, 7.994], [-3.146, -0.0, 7.994], [0.001, -0.0, 9.847], [-3.145, -0.001, 9.847], [-4.554, 0.999, 10.905], [-3.305, -1.724, 10.908], [-1.57, 0.719, 10.906], [-1.572, 4.526, 12.096], [-0.012, 1.822, 12.094], [-3.134, 1.822, 12.096], [-1.572, 2.723, 13.288], [-0.0, -0.001, 13.371], [-3.145, 0.0, 13.371], [-3.148, 3.633, 14.628], [0.001, 3.631, 14.627], [-1.572, 0.907, 14.627], [-1.576, -0.915, 15.723], [-3.141, 1.821, 15.723], [-0.006, 1.818, 15.722], [-3.147, 0.021, 17.698], [-0.019, -0.014, 17.698], [-1.561, 2.719, 17.703], [-1.567, -0.913, 19.715], [-3.139, 1.812, 19.715], [0.007, 1.811, 19.714], [-3.142, -1.819, 20.789], [0.004, 3.628, 20.79], [-1.568, 0.905, 20.79]]}}], "notes_on_the_results": {"notes": ["a negative interface energy may mean that the two crystals gain by reacting, or may come from where a free chemical potential was put in its range. The barrier is that of the arrangements found, and another search could give a different one", "the search could add or remove atoms at the chemical potentials given, as if from a reservoir, and the interface energy includes what that gained; had the two crystals been their only source, with pure elements left over or the alloy's proportions shifted, the same cells would give 0.95 J/m², or less if those elements reacted in turn"]}, "run_times": ["structure search with the learned potential PET-MAD, 2 runs (83 to 240 atoms): 625 to 1,232 s each on 16 vCPUs (AMD EPYC).", "r²SCAN relaxation in our DFT code (83 atoms): 249 s on 16 vCPUs (Intel Xeon).", "r²SCAN single point in our DFT code (83 atoms): 260 s on 16 vCPUs (Intel Xeon)."]}